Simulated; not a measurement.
{"formula": "RaCe2S3", "space_group": "P-3m1", "property": "band gap", "method": {"name": "HSE06, without phonons or spin–orbit coupling", "program": "dft", "known_error": "In our tests HSE06 left no gap in two magnets that are measured to have one of about 1 eV or more."}, "notes": ["The calculation keeps the crystal's symmetry, so it could miss a gap that needs orbitals or charges to order, or atoms to pair.", "The remaining notes are on the crystal's structure and ground state.", "Nearly all the compounds of Ra from which the hull is built are copies of like elements' compounds, so a missing competing phase is likelier than usual.", "r²SCAN leaves the 4f electron of trivalent Ce at the Fermi level, which can make an insulator a metal. A partly filled 4f shell has several states in r²SCAN, and a calculation can end in one that is up to 0.1 eV per atom above the lowest.", "r²SCAN+rVV10 can give a metal moments that are too large, or that the real one lacks, and can choose the wrong order."], "values": {"band_gap_eV": 0.0}, "structure": {"cell": {"a": 4.21, "c": 10.656}, "sites": [["Ra", "1a", 0, 0, 0], ["Ce", "2d", "1/3", "2/3", 0.3504], ["S", "1b", 0, 0, 0.5], ["S", "2d", "1/3", "2/3", 0.8027]], "relaxed_in": "r²SCAN+rVV10", "starting_structure": "a guess, made by putting other elements into a known structure and scaling its cell"}, "ground_state": {"method": "r²SCAN+rVV10", "program": "dft", "energy_above_hull_meV_per_atom": 46, "band_gap_eV": 0.0, "band_gap_with_spin_orbit_eV": 0.0, "magnetic_order": "antiferromagnetic"}, "run_times": {"this_property": ["HSE06 single point with band energies, 2 runs (12 atoms, 36 k-points, bands at 14 k-points, spin-polarised): 20 to 31 min each on 32 vCPUs.", "PBEsol+U single point, 2 runs (12 atoms, 8 k-points, spin-polarised): 21 to 40 s each on 4 vCPUs (Intel Xeon).", "PBEsol+U search for the lowest filling of the orbitals (12 atoms, 8 k-points, spin-polarised, light settings): 65 s on 4 vCPUs (Intel Xeon).", "Together these used 28 vCPU-hours."]}}